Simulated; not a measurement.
{"formula": "YSc2In3Se6", "space_group": "C2/m", "property": "point defect", "of": {"defect": "Zr on Sc's site"}, "method": {"name": "r²SCAN+rVV10 supercell at one k-point, searched from several starting structures in PBEsol, corrected for its size, and set against HSE06's band edges", "program": "VASP 6.6.1, with our DFT code for the band edges and the permittivity, and pydefect 0.10.1 for the correction"}, "notes": ["Charges from +1 to −1 were calculated, in a supercell of 48 atoms whose images lie 11.2 Å apart. There, at one mean-value k-point, away from Γ, VASP relaxed eleven defect structures with PBEsol, and then, with r²SCAN+rVV10, the best at each charge that the defect held. A relaxation stops, often at its first step in the second functional, once it is predicted to gain under 4 meV more in the first or 8 meV in the second, and that gain is counted. One that runs out of steps may have up to 50 meV left. The size correction (after Kumagai and Oba) uses a static permittivity of 30 to 54 by axis.", "Only the nearest neighbours are listed, so longer bonds may be left out."], "caution": "Some of these results are doubtful; see the notes after them.", "values": {"host_band_gap_eV": 0.73, "stable_charges": [1, 0], "transition_levels": [{"charges": "+1/0", "above_valence_band_eV": 0.3, "below_conduction_band_eV": 0.43}], "formation_energy_with_fermi_level_at_valence_band_top_eV": {"+1": 0.21, "0": 0.51}, "formation_energy_with_fermi_level_in_mid_gap_eV": 0.51, "growth_for_these_energies": {"favours_the_defect": "most", "chemical_potentials_from_elements_at_0_K_eV": {"Zr": -2.09, "Sc": -2.98}, "in_equilibrium_with": ["the phases into which the crystal would decompose, in its place", "elemental In", "solid InSe from the Materials Project", "solid Sc₂Se₃ from the Materials Project", "solid ZrSe₂ from the Materials Project"]}, "unpaired_electrons": {"+1": 0, "0": 1}, "capture_of_a_carrier": {"charge_before": 1, "captures": "electron", "zero_phonon_line_eV": 0.43, "relaxation_energy_eV": 0.14, "mean_phonon_energy_meV": null, "huang_rhys_factor": null, "classical_barrier_to_nonradiative_capture_eV": null, "emission_peak_if_radiative_eV": 0.28, "emission_width_at_300_K_eV": 0.2}}, "structure": {"cell": {"a": 6.879, "b": 11.895, "c": 7.959, "beta": 106.67}, "sites": [["Y", "2a", 0, 0, 0], ["Sc", "4g", 0, 0.3332, 0], ["In", "2d", 0, 0.5, 0.5], ["In", "4h", 0, 0.1625, 0.5], ["Se", "4i", 0.2799, 0, 0.7994], ["Se", "8j", 0.2414, 0.1733, 0.2053]], "relaxed_in": "r²SCAN+rVV10", "starting_structure": "a calculated one from the Alexandria database"}, "ground_state": {"method": "r²SCAN+rVV10", "program": "our DFT code", "energy_above_hull_meV_per_atom": 40, "magnetic_order": "none"}, "notes_on_the_results": {"notes": ["Aligned by the mean electrostatic potential, HSE06's valence-band top lies 0.09 eV below r²SCAN+rVV10's, and its conduction-band bottom 0.18 eV above r²SCAN+rVV10's, whose gap is 0.46 eV with the supercell's settings. Unless it is said below, a deep level stays put while those edges move, so its depth changes by that edge's shift.", "At a charge of +1, it has 6 Se at 2.72 Å, where Sc had 6 Se at 2.73 Å. At a charge of 0, with one unpaired electron and 52% of the atoms' spin on one Zr, it has 6 Se at 2.73 to 2.76 Å, where Sc had 6 Se at 2.73 Å.", "These energies put the crystal 40 meV per atom above its competing phases of other formulas, so it is taken as level with them, which narrows the chemical potentials' range or fixes them.", "At a charge of +1 the defect can capture an electron from the conduction-band bottom, which frees 0.43 eV. The atoms then move, by 1.2 amu^½ Å in mass-weighted distance, and give 0.14 eV to phonons, so the emission peaks at 0.28 eV. Of that relaxation, 0.10 eV is the correction for the cell's size, mostly for the ions' polarisation beyond it. The motion and its forces are only those within the cell. They relax too little within the cell for the phonons' energy to be told from noise, but by a classical estimate the band is 0.20 eV wide at half its height at 300 K. As it came, that energy is 21 meV, for a Huang–Rhys factor of 6.8, which is only for information. The two states' parabolas cross 0.14 eV up, which is the classical barrier to capture without light. Any error in HSE06's gap passes into these energies. This isn't the light of a transition within Zr's own d or f shells, which wasn't calculated. With so little relaxation the barrier can't be told from noise either. In our tests in GaN, this method's emission peaks were 0.15 to 0.9 eV too low.", "Where Zr has a partly filled d or f shell, its levels are less sure, since r²SCAN misplaces such a shell. At a charge of −1 the extra electrons spread widely from each of the search's usual starting structures that settled in PBEsol, whose conduction band lies too low. So four distorted starting structures were relaxed again at a k-point where that band lies 0.27 eV higher. None gave a settled structure with those electrons localised in the gap. A DX centre isn't ruled out.", "These further numbers aren't settled. A state at a charge of −1 isn't counted, since a carrier is too loosely held for this method to be trusted on its energy. If it is counted, then by r²SCAN+rVV10's own states, at +1, 0 and −1, (0/−1) lies 0.07 eV below the conduction-band bottom. A carrier in a wide orbital is counted from its band edge there, and moves with it from r²SCAN to HSE06. The energy of so spread an electron depends on the cell. At its one k-point, the perfect crystal's lowest empty level lies 0.03 eV above the conduction-band bottom.", "The remaining notes are on the crystal's structure and ground state.", "In r²SCAN+rVV10, a gap as narrow as this crystal's is often half the real one, or less."], "on_the_method": {"known_error": "Twenty donors' levels were 0.15 eV from measured ones on average, but the seven deeper than 0.1 eV were 0.4 off and the worst 1.4; formation energies were 0.5 eV off for Schottky and Frenkel pairs, nearly all in halides, and a like calculation of neutral oxygen vacancies was 0.8 eV off."}}, "run_times": {"this_property": ["Our DFT code, r²SCAN single point (12 atoms, 30 k-points): 13 s on 4 vCPUs (AMD EPYC).", "Our DFT code, r²SCAN single point (12 atoms, 160 k-points): 11 s on 16 vCPUs (AMD EPYC).", "Our DFT code, r²SCAN single point with band energies, 2 runs (12 atoms, 84 k-points): 10 s (bands at 36 k-points) and 17 s (bands at 135 k-points) on 16 vCPUs (AMD EPYC).", "Our DFT code, HSE06 single point with band energies (12 atoms, 48 k-points, bands at 4 k-points): 3.6 min on 16 vCPUs (AMD EPYC).", "Our DFT code, r²SCAN single point with band energies (12 atoms, 63 k-points, bands at 4 k-points): 14 s on 4 vCPUs (AMD EPYC).", "Our DFT code, r²SCAN DFPT Γ-point phonons, permittivity and Born charges with their ground state (12 atoms, 84 k-points, 525-point k-mesh for the density and further k-points of its own for the field's response): 5.2 min on 16 vCPUs (AMD EPYC).", "pydefect, finite-size charge corrections, 12 runs: 2 to 3 s each on 4 vCPUs, summing to 28 s.", "Its runs, timed or not, include those on the perfect crystal, and any on an element, but not those behind its hull of competing phases."]}}